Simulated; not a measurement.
{"formula": "Sr2CrO4", "space_group": "P2_1/m", "property": "refractive index and optical absorption", "method": {"name": "r²SCAN+U by independent particles, moved to HSE06's gap, without excitons, local fields, phonons or spin–orbit coupling", "program": "dft", "known_error": "We have no test on magnets, and in our tests on 54 other crystals with direct gaps over 1.2 eV, it missed the refractive index measured below the gap by 3% on average."}, "notes": ["In a magnet one shift for all transitions is crude, and those within an ion's own shell, which colour many such crystals, are missing.", "The onsets share the error of HSE06's gap. In our tests on 44 magnetic insulators of 3d metals, HSE06 missed the measured gap, mostly an edge of absorption, by 0.7 eV on average, and was usually too wide.", "Coordinates of k are in the reciprocal axes of the conventional cell.", "The remaining notes are on the crystal's structure and ground state.", "In our tests on oxides, the gap in r²SCAN with a U missed measured ones by 0.5 eV on average, and was about as often too wide as too narrow.", "r²SCAN+U can choose the wrong magnetic order, or give one to a crystal that really has none."], "caution": "The crystal's structure or ground state is in some doubt; see the notes after the results.", "values": {"refractive_index_at_long_wavelengths": 1.89, "electronic_permittivity": 3.57, "refractive_index_at_589_nm": 1.93, "refractive_index_at_589_nm_by_polarisation": {"nearly perpendicular to the ab plane": 1.88, "along b": 1.9, "at 3° from a": 2.02}, "birefringence_at_long_wavelengths": 0.115, "birefringence_at_589_nm": 0.137, "abbe_number": 26, "onset_of_direct_absorption_at_1_per_μm_eV": 3.51, "onset_above_band_gap_eV": 0.02, "onset_of_direct_absorption_at_10_per_μm_eV": 3.56, "direct_absorption_at_589_nm_per_μm": 0, "efficiency_of_an_ideal_solar_cell_0.5_μm_thick_by_direct_absorption_percent": 1.2}, "structure": {"cell": {"a": 5.366, "b": 5.804, "c": 7.083, "beta": 105.97}, "sites": [["Sr", "2e", 0.1122, 0.25, 0.1123], ["Sr", "2e", 0.8003, 0.25, 0.5047], ["Cr", "2e", 0.3774, 0.25, 0.738], ["O", "2e", 0.31, 0.25, 0.4726], ["O", "2e", 0.7141, 0.25, 0.8301], ["O", "4f", 0.1942, 0.0135, 0.7806]], "relaxed_in": "r²SCAN+U (U = 1 eV on Cr)", "starting_structure": "a calculated one from the Alexandria database"}, "ground_state": {"method": "r²SCAN+U", "program": "dft", "energy_above_hull_meV_per_atom": 86, "magnetic_order": "antiferromagnetic", "kind_of_order_is_decided_in_this_method": false}, "notes_on_the_results": {"notes": ["Every transition is moved up by 1.60 eV, which makes the least direct gap 3.51 eV, as in HSE06. The band gap in HSE06 is 3.49 eV, and without phonons nothing is absorbed between the two.", "The transition across r²SCAN+U's least direct gap, at a point near k = (0.49, 0.5, −0.23), is weak: its Kane energy 2|p|²/m is 0.18 eV, as a mean over polarisations. No transition at that point up to 3.0 eV higher has a mean Kane energy of 1 eV. But absorption is strong just above that gap, so the transition across the least direct gap doesn't describe the edge.", "Some polarisation reaches 1 per μm at 3.51 eV, and at 3.85 eV all of them do, a spread of 0.34 eV. The first polarisation lies at 10° from a and the last along b, 90° apart.", "Up to 11 eV, the mean ε₂, smoothed by 0.1 eV, has 5 peaks, of which the lowest in energy and the most prominent are 0.88 at 3.6 eV, 0.76 at 4.4 eV, 5.1 at 7.2 eV and 5.5 at 9.0 eV.", "The remaining notes are on the crystal's structure and ground state.", "The crystal lies 86 meV per atom above another structure of this formula, a measured one (COD 1539958) in space group Pna2_1.", "The magnetic order is undecided, since the lowest states are too close to rank with confidence.", "The gap depends on the order: in r²SCAN+U and on the same k-points, another state, with a net moment of 2.0 μB per formula unit, has a gap that is 0.18 eV narrower."]}, "run_times": {"this_property": ["HSE06 single point with band energies (14 atoms, 36 k-points, bands at 9 k-points, spin-polarised): 70 s on 16 vCPUs (Intel Xeon).", "r²SCAN+U single point with independent-particle optics (14 atoms, 200 k-points, 100-point k-mesh for the optics, 133 bands, k·p interpolation between the k-points, spin-polarised): 92 s on 16 vCPUs (Intel Xeon).", "r²SCAN+U single point with independent-particle optics (14 atoms, 200 k-points, 1 k-point for the optics, 51 empty bands, spin-polarised): 59 s on 16 vCPUs (Intel Xeon).", "Together these used 59 vCPU-minutes."]}}